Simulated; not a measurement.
{"formula": "SrMg2BiSb", "space_group": "P3m1", "property": "refractive index and optical absorption", "method": {"name": "r²SCAN+rVV10 by independent particles, moved to HSE06's gap, without excitons, local fields, phonons or spin–orbit coupling", "program": "dft", "known_error": "In our tests on 54 crystals with direct gaps over 1.2 eV, it missed the refractive index measured below the gap by 3% on average, while Abbe numbers were about a quarter too high, and absorption near the edge was often only half the measured."}, "notes": ["The onsets share the error of HSE06's gap. In our tests on 56 compounds of Tl, Pb or Bi, HSE06 without spin–orbit coupling missed the measured gap by 0.5 eV on average, and was usually too wide.", "The remaining notes are on the crystal's structure and ground state.", "Without spin–orbit coupling, the gap in r²SCAN+rVV10 of a compound of Pb, Bi or Po can be far wider than the real one, as it is in PbTe and Bi₂Te₃.", "With spin–orbit coupling a gap in r²SCAN+rVV10 is usually too narrow, so it needn't be nearer the real one than the gap without."], "caution": "Some of these results are doubtful; see the notes after them.", "values": {"refractive_index_at_long_wavelengths": 3.11, "electronic_permittivity": 9.65, "refractive_index_at_589_nm": 3.89, "refractive_index_at_589_nm_by_polarisation": {"across c": 3.87, "along c": 3.93}, "birefringence_at_long_wavelengths": 0.03, "birefringence_at_589_nm": 0.06, "abbe_number": null, "onset_of_direct_absorption_at_1_per_μm_eV": 1.7, "onset_above_band_gap_eV": 0.32, "onset_of_direct_absorption_at_10_per_μm_eV": 2.35, "direct_absorption_at_589_nm_per_μm": 3.1, "efficiency_of_an_ideal_solar_cell_0.5_μm_thick_by_direct_absorption_percent": 21.4}, "structure": {"cell": {"a": 4.753, "c": 7.875}, "sites": [["Sr", "1a", 0, 0, 0], ["Mg", "1b", "1/3", "2/3", 0.3668], ["Mg", "1c", "2/3", "1/3", 0.6203], ["Bi", "1b", "1/3", "2/3", 0.743], ["Sb", "1c", "2/3", "1/3", 0.2532]], "relaxed_in": "r²SCAN+rVV10", "starting_structure": "a calculated one from the Open Quantum Materials Database"}, "ground_state": {"method": "r²SCAN+rVV10", "program": "dft", "energy_above_hull_meV_per_atom": 2, "magnetic_order": "none"}, "notes_on_the_results": {"notes": ["Every transition is moved up by 0.03 eV, which makes the least direct gap 1.60 eV, as in HSE06. The band gap in HSE06 is 1.38 eV, and without phonons nothing is absorbed between the two.", "The transition across r²SCAN+rVV10's least direct gap, at Γ, is allowed: its Kane energy 2|p|²/m is 6.65 eV, as a mean over polarisations (10 across c and 0.00 along c). That is summed over the 2 transitions within about 0.03 eV of the lowest. Another strong transition lies only 0.04 eV higher, and isn't counted.", "The polarisations' onsets lie close together: their spread, from where one reaches 1 per μm to where all do, is 0.04 eV.", "Up to 9 eV, the mean ε₂, smoothed, has a peak of 20 at 3.3 eV.", "Light of 589 nm lies above the direct gap, so the index there is the real part of a complex one, which we haven't tested and which can change fast with the wavelength. The mean index rises by 0.7359 from 656 to 486 nm, for an Abbe number of 3.9, which doesn't count, since the crystal absorbs at or near those wavelengths.", "Sunlight (AM1.5G) offers 33.7 mA/cm² above the band gap of 1.38 eV, of which a film 500 nm thick on a mirror, with no reflection at its front, absorbs 21.7 by direct transitions. With only the radiative loss of a perfect absorber with that gap, a film's efficiency would be 21.4%.", "Spin–orbit coupling, which is left out, narrows the least direct gap by 0.51 eV, and may move the onsets by as much. The absorption at 589 nm could then be much stronger. A solar cell's efficiency could be far from this one."]}, "run_times": {"this_property": ["HSE06 single point with band energies (5 atoms, 144 k-points, bands at 1 k-point): 25 s on 16 vCPUs (AMD EPYC).", "r²SCAN+rVV10 single point with independent-particle optics, 2 runs (5 atoms, 144 k-points): 23 s (1 k-point for the optics, 16 empty bands) and 2.5 min (33 empty bands) on 4 vCPUs (AMD EPYC).", "Together these used 18 vCPU-minutes."]}}